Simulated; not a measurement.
{"step": "CH3N(CH2)CH2* → CH2N(CH2)CH2* + H*", "face": "η₂-CuAl(001)", "about": "Part of a network of reactions for the thermal atomic layer deposition of CuAl on itself. The slab was cut from the crystal at rev-vdW-DF2's lattice (a = 12.064, b = 4.085, c = 6.914 Å), and is 11.3 Å thick, with its lowest 70% of atoms held and Al and Cu outermost. That cell is monoclinic, with β = 124.9°. In rev-vdW-DF2 it had the lowest surface energy of 43 endings of 6 low-index faces that aren't polar, each in its smallest cell, at chemical potentials midway between those of the film's equilibria with its two neighbouring solids. In rev-vdW-DF2's tests of this slab with Cl, CO and an adatom, a finer k-mesh than the energies' moved an energy of adsorption by up to 0.02 eV (1.6%), a wider cell (where the site was the same) by 0.01 eV (1.1%), and more held layers by 0.05 eV (3.6%), where the percentages are of those energies' mean size. The film is taken to be this form of the crystal, though it may grow in another, or be amorphous.", "method": "Plane-wave PAW DFT in our DFT code. rev-vdW-DF2 made the structures and vibrations, from starts that learned potentials proposed, and r²SCAN+rVV10, optB88-vdW and RPBE are single points on those structures. optB88-vdW is close kin to rev-vdW-DF2, so their agreement shows little, and RPBE has no dispersion, so it binds large fragments too weakly. A star marks what is adsorbed. Each fragment is alone in its cell on a clean face, where a film that grows is crowded and rough. Energies are electronic, with no zero-point energy unless they say so. The slab is Al60Cu55, with its lowest 80 atoms held, in a cell of 1.23 nm² by 27.5 Å, with a dipole correction. Its k-mesh is 2×2 shifted for structures and 3×3 shifted for energies, which are extrapolated from a Gaussian smearing of 0.2 eV. Each energy had a search for lower electronic states. rev-vdW-DF2's also tested for a magnet, and the other methods have spin only where it found one. Wavenumbers are with the slab held still, so by the reduced mass the stretch of a bond to one of its atoms is too low, by up to about half where that atom is much the lighter. Reactants and products are each at their lowest found, and apart, from runs that aren't among those timed here. Atoms count as bonded within 1.22 times the sum of their covalent radii plus 0.1 Å, and hollows of different stacking aren't told apart.", "search": "The learned potential PET-MAD began 18 scans and 40 guesses with the bonds half made, and refined the lowest, which it also tried at 24 other places. Another learned potential climbed from 32 copies of the lowest tops. DFT tried 3 of the lowest paths, and a lower one may exist. Moves between sites and conformers are taken to be faster than the step. One calculator jumped between all these structures, which is the likely cause of any warning on its trajectory's energy.", "known_errors": ["Against 15 barriers of small molecules on Ru, Rh, Ir and NiAl, derived from measurements (three are those of functionals that match molecular beams, one of them RPBE), the mean absolute error was 0.41 eV (46% of the mean size) in rev-vdW-DF2, 0.50 (55%) in r²SCAN+rVV10, 0.35 (39%) in optB88-vdW and 0.16 (18%) in RPBE. On average rev-vdW-DF2 put the 7 from the gas 0.56 eV (77%) too low, the 5 splittings on the surface 0.29 eV (31%) too low and the 3 recombinations 0.28 eV (22%) too high. In rev-vdW-DF2, 29 differences between them of over 0.2 eV (0.87 on average) were 58% off, and 86% had the right sign. So rev-vdW-DF2 missed our pass mark (0.2 eV and 25%, with differences under 50% off and 85% right in sign). RPBE met it. Trends between faces are barely tested. No measured case had a halogen, a precursor or a large ligand, or was on Mo or a silicide.", "A random 162 steps were searched again on PET-MAD alone, about three times as hard and from another seed. In rev-vdW-DF2 its top was over 0.1 eV lower (about 14% of a typical barrier) in 24, and that much higher in 11. Only 10 of the lower ones were converged saddles that lead to the products, and those were at most 0.5 eV lower.", "As a test of the program alone, VASP made r²SCAN+rVV10 single points on the same structures for 1099 steps of smaller fragments without spin. Its barriers differed from our DFT code's by a mean 0.004 eV (0.6% of their mean size), and by at most 0.03."], "outcome": "The top is a saddle that was converged on DFT's forces, with a negative curvature along its mode. DFT relaxations from its two sides gave the structures before and after it. Those could stop at 0.05 eV/Å, so either may be a shelf and no true minimum.", "top_above_the_reactants_eV": {"rev-vdW-DF2": 1.39, "r²SCAN+rVV10": 1.48, "optB88-vdW": 1.39, "RPBE": 1.31, "range": "0.17 eV, 12% of their mean size (0.09 eV without RPBE)"}, "reaction_energy_eV": {"rev-vdW-DF2": 0.71, "r²SCAN+rVV10": 0.83, "optB88-vdW": 0.68, "RPBE": 0.7, "range": "0.15 eV, 21% of their mean size (0.15 eV without RPBE)", "signs": "agree"}, "rates": {"about": "By transition-state theory, at kT/h over the highest in free energy of the top and the two sides, with no tunnelling, diffusion or count of equivalent paths. Where two fragments meet, a constant is per site, and is to be multiplied by both coverages. The adsorbate's atoms vibrate harmonically on a rigid slab, with imaginary modes and those under 50 cm⁻¹ raised to that, which understates the entropy of what is loosely bound.", "°C": [200, 300, 400], "forward": {"rev-vdW-DF2_zero_point_change_to_the_top_eV": -0.16, "rev-vdW-DF2_prefactor_over_the_top_at_300_°C_per_s": "1.4e+13", "log10_rate_constant_per_s": {"rev-vdW-DF2": [0.0, 2.3, 4.0], "r²SCAN+rVV10": [-1.0, 1.5, 3.3], "optB88-vdW": [0.0, 2.3, 4.0], "RPBE": [0.8, 3.0, 4.6], "range": [1.8, 1.5, 1.3], "range_without_RPBE": [1.0, 0.8, 0.7]}}, "backward": {"rev-vdW-DF2_zero_point_change_to_the_top_eV": 0.0, "rev-vdW-DF2_prefactor_over_the_top_at_300_°C_per_s": "7.8e+12", "log10_rate_constant_per_s": {"rev-vdW-DF2": [5.7, 7.0, 7.9], "r²SCAN+rVV10": [6.0, 7.2, 8.1], "optB88-vdW": [5.4, 6.7, 7.7], "RPBE": [6.4, 7.6, 8.4], "range": [1.0, 0.9, 0.7], "range_without_RPBE": [0.6, 0.5, 0.4]}}}, "in_rev-vdW-DF2": {"apart": {"CH3N(CH2)CH2*": "C to 1 Al (×2); N to 1 Al", "CH2N(CH2)CH2*": "C to 1 Al (×3)", "H*": "H to 1 Al"}, "along_the_path": {"before": {"eV_against_the_top_on_the_structures_mesh": -0.55, "parting_C8–H9_Å": 1.12, "bonded": "C to 1 Al (×2)"}, "top": {"eV_against_the_top_on_the_structures_mesh": 0.0, "parting_C8–H9_Å": 1.75, "bonded": "C to 1 Al (×2); H to 1 Al"}, "after": {"eV_against_the_top_on_the_structures_mesh": -0.23, "parting_C8–H9_Å": 2.81, "bonded": "C to 1 Al (×2); H to 1 Al"}}, "at_the_top": {"bonds_to_the_slab_Å": {"C1–Al(s)": [2.06], "C5–Al(s)": [2.07], "H9–Al(s)": [1.68]}, "own_bonds_Å": {"C1–N4": 1.47, "N4–C5": 1.45, "N4–C8": 1.32}, "bader_charge_e": -1.44, "bader_charges_e": {"C1": -0.26, "N4": -1.14, "C5": -0.22, "C8": 0.57}, "work_function_eV": {"clean": 4.09, "with_it": 3.58}, "largest_move_of_a_slab_atom_Å": 0.44, "wavenumbers_cm-1": "466i 105 118 139 254 355 400 418 484 535 604 622 655 763 840 895 969 1080 1108 1130 1179 1298 1394 1398 1417 1467 1589 2931 2937 2995 3004 3061 3168", "structure_Å": "C1 0.00 0.00 2.24; H2 -0.55 -0.75 2.83; H3 -0.36 1.00 2.54; N4 1.41 -0.07 2.62; C5 2.25 1.05 2.22; H6 1.74 1.99 2.47; H7 3.20 1.00 2.77; C8 1.98 -1.17 3.07; H9 2.89 -1.96 1.81; H10 2.96 -1.08 3.54; H11 1.35 -2.02 3.30; Al(s) -0.48 -0.34 0.27; Al(s) 2.69 1.17 0.20; Al(s) 2.94 -2.42 0.20"}}, "run_times": ["a search for a fragment's poses with the learned potential PET-MAD (126 atoms): 695 s on 16 vCPUs (AMD EPYC).", "a search for a step's saddles with the learned potential PET-MAD (126 atoms): 896 s on 16 vCPUs (AMD EPYC).", "rev-vdW-DF2 search for a saddle and its ends in our DFT code, with the learned potential PET-MAD choosing the steps, 2 runs (126 atoms): 975 to 1,679 s each on 16 vCPUs (AMD EPYC, Intel Xeon).", "rev-vdW-DF2 relaxation of a slab in our DFT code (115 atoms): 109 s on 16 vCPUs (Intel Xeon).", "rev-vdW-DF2 single point on a slab in our DFT code, with a search for lower electronic states, 3 runs (115 to 126 atoms): 61 to 696 s each on 16 vCPUs (AMD EPYC, Intel Xeon).", "r²SCAN+rVV10 single point on a slab in our DFT code, with a search for lower electronic states, 2 runs (115 to 126 atoms): 171 to 407 s each on 16 vCPUs (AMD EPYC, Intel Xeon).", "optB88-vdW single point on a slab in our DFT code, with a search for lower electronic states, 2 runs (115 to 126 atoms): 55 to 266 s each on 16 vCPUs (AMD EPYC, Intel Xeon).", "RPBE single point on a slab in our DFT code, with a search for lower electronic states, 2 runs (115 to 126 atoms): 43 to 70 s each on 16 vCPUs (AMD EPYC).", "searches for saddles and their ends with a learned potential, and not DFT (126 atoms): 15 s on one shared H100.", "rev-vdW-DF2 force constants of an adsorbate by finite differences in our DFT code, 2 runs (126 atoms): 649 to 867 s each on 16 vCPUs (AMD EPYC)."]}